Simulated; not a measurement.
{"formula": "Zn2SnSe4", "space_group": "I-4", "property": "point defect", "of": {"defect": "Zn vacancy", "site": ["Zn", "2a", 0, 0, 0]}, "method": {"name": "r²SCAN+rVV10 supercell at one k-point, searched from several starting structures in PBEsol, corrected for its size, and set against HSE06's band edges", "program": "VASP 6.6.1, with our DFT code for the band edges and the permittivity, and pydefect 0.10.1 for the correction", "known_error": "This sort of defect wasn't checked systematically, but donors' levels deeper than 0.1 eV were 0.4 eV from measured ones on average, and anion vacancies' 0.6 eV, and localised holes were up to 0.8 eV too deep; formation energies were 0.5 eV off for Schottky and Frenkel pairs, nearly all in halides, and a like calculation of neutral oxygen vacancies was 0.8 eV off."}, "notes": ["Charges from +2 to −2 were calculated, in a supercell of 56 atoms whose images lie 11.2 Å apart. There, at one mean-value k-point, away from Γ, VASP relaxed 22 defect structures with PBEsol, and then, with r²SCAN+rVV10, the best at each charge that the defect held. A relaxation stops, often at its first step in the second functional, once it is predicted to gain under 4 meV more in the first or 8 meV in the second, and that gain is counted. One that runs out of steps may have up to 50 meV left. The size correction (after Kumagai and Oba) uses a static permittivity of 10.3 to 10.5 by axis. Of two sites it is on the one that is lowest at a charge of −2, by 0.14 eV in PBEsol. Its other charges were started only there, and on another site its levels may differ.", "At a charge of 0 or above, the vacancy's holes can bond the anions around it in many ways. So further starting structures brought those anions together, or moved one towards the empty site. The most promising new structures, if any, were also relaxed in r²SCAN+rVV10, and count where it finds them clearly lower. A still lower one isn't ruled out.", "The remaining notes are on the crystal's structure and ground state.", "The gap in r²SCAN+rVV10 is typically 20 to 30% too narrow, by our tests.", "With spin–orbit coupling a gap in r²SCAN+rVV10 is usually too narrow, so it needn't be nearer the real one than the gap without."], "caution": "Some of these results are doubtful; see the notes after them.", "structure": {"cell": {"a": 5.586, "c": 11.244}, "sites": [["Zn", "2a", 0, 0, 0], ["Zn", "2c", 0, 0.5, 0.25], ["Sn", "2b", 0, 0, 0.5], ["Se", "8g", 0.2277, 0.2586, 0.8634]], "relaxed_in": "r²SCAN+rVV10", "starting_structure": "a calculated one from the Alexandria database"}, "values": {"host_band_gap_eV": 1.77, "stable_charges": [0, -1, -2], "further_charges_may_be_stable": true, "transition_levels": [{"charges": "0/-1", "above_valence_band_eV": null, "below_conduction_band_eV": null}, {"charges": "-1/-2", "above_valence_band_eV": 0.93, "below_conduction_band_eV": 0.84, "kind": "hole localised at the defect"}], "formation_energy_with_fermi_level_at_valence_band_top_eV": {"0": 1.7, "-1": 2.28, "-2": 3.21}, "formation_energy_with_fermi_level_in_mid_gap_eV": 1.4, "growth_for_these_energies": {"favours_the_defect": "most", "chemical_potentials_from_elements_at_0_K_eV": {"Zn": -1.66}, "in_equilibrium_with": ["the phases into which the crystal would decompose, in its place", "elemental Se", "solid ZnSe from the Materials Project"]}, "opposite_growth": {"chemical_potentials_from_elements_at_0_K_eV": {"Zn": -1.28}, "in_equilibrium_with": ["the phases into which the crystal would decompose, in its place", "solid SnSe₂ from the Materials Project", "solid ZnSe from the Materials Project", "solid SnSe from the Materials Project"], "adds_to_formation_energy_eV": 0.37}, "unpaired_electrons": {"0": 0, "-1": 1, "-2": 0}, "capture_of_a_carrier": {"charge_before": -1, "captures": "electron", "zero_phonon_line_eV": 0.84, "relaxation_energy_eV": 0.3, "mean_phonon_energy_meV": 19, "huang_rhys_factor": 15.8, "classical_barrier_to_nonradiative_capture_eV": 0.25, "emission_peak_if_radiative_eV": 0.54, "emission_width_at_300_K_eV": 0.3}}, "ground_state": {"method": "r²SCAN+rVV10", "program": "our DFT code", "energy_above_hull_meV_per_atom": 27, "magnetic_order": "none"}, "notes_on_the_results": {"notes": ["Aligned by the mean electrostatic potential, HSE06's valence-band top lies 0.29 eV below r²SCAN+rVV10's, and its conduction-band bottom 0.23 eV above r²SCAN+rVV10's, whose gap is 1.25 eV with the supercell's settings. These values leave out spin–orbit coupling, which narrows the ground state's gap by 0.11 eV. Unless it is said below, a deep level stays put while those edges move, so its depth changes by that edge's shift.", "The level (0/−1) isn't settled, since if the localised hole comes out too deep, it comes out too near the valence band. The crossing (0/−2) doesn't depend on that, and lies 0.76 eV above the valence-band top. At the level (−1/−2) the hole is localised on a pair of Se that were 4.03 Å apart. Its energy is taken from the orbital that it empties, in the distorted cell with that orbital filled, since r²SCAN would spread it out, and moves with the valence-band top from r²SCAN to HSE06.", "At a charge of −2, its 4 nearest Se (at first 2.46 Å away) move about 0.05 Å inwards. At a charge of 0, one Se atom nearby moves 1.0 Å towards the site, and then has 1 Se at 2.37 Å and 1 Sn at 2.62 Å, while one other Se atom moves 0.8 Å towards the site. At a charge of −1 the defect has the localised hole. It is shared by two Se, which close from 4.03 to 3.43 Å and hold 34% and 32% of its orbital.", "These energies put the crystal 27 meV per atom above its competing phases of other formulas, which is within the functional's error, so it is taken as level with them, which narrows the chemical potentials' range or fixes them.", "At a charge of −1 the defect can capture an electron from the conduction-band bottom, which frees 0.84 eV. The atoms then move, by 5.6 amu^½ Å in mass-weighted distance, and give 0.30 eV to phonons, so the emission peaks at 0.54 eV. Of that relaxation, 0.05 eV is the correction for the cell's size, mostly for the ions' polarisation beyond it. The motion and its forces are only those within the cell. By the forces that set off that motion, the phonons' mean energy is 19 meV, and so the Huang–Rhys factor is 16. That makes the band 0.18 eV wide at half its height in the cold, and 0.30 eV at 300 K. The two states' parabolas cross 0.25 eV up, which is the classical barrier to capture without light. Any error in HSE06's gap passes into these energies. Stiff modes rule the phonons' mean energy, so the Huang–Rhys factor is a lower bound. In our tests in GaN, this method's emission peaks were 0.15 to 0.9 eV too low.", "These further numbers aren't settled. A state at a charge of +2 isn't counted, since this method can't put a further, loosely held hole on the same footing as the trapped first one. If it is counted, then by r²SCAN+rVV10's own states, at +2, +1, 0, −1 and −2, without the trapped one, (+2/0) lies 0.04 eV above the valence-band top.", "With the Fermi level at the valence-band top, Sn on Zn's site and a distant vacancy of Sn together cost 1.2 eV less, so there this vacancy may turn into such a pair.", "These numbers aren't settled, and are only for information. Counted from the valence-band top, the runs put the level (0/−1) at 0.58 eV.", "With the Fermi level less than 0.16 eV below the conduction-band bottom its energy is below zero, so it would form until it had pushed the Fermi level back.", "The charge −1 is stable by only 0.17 eV, which is within this method's error, so it may not be stable at all. Only the nearest neighbours are listed, so longer bonds may be left out.", "Another form of this crystal is 2 meV per atom lower, so this one may be unstable to a distortion that this supercell can't hold."]}, "run_times": {"this_property": ["Our DFT code, r²SCAN single point, 2 runs (7 atoms): 6 s (4×4×4 k-mesh) and 11 s (245 k-points) on 4 vCPUs (AMD EPYC).", "Our DFT code, r²SCAN single point with band energies, 3 runs (7 atoms): from 7 s (4×4×4 k-mesh, bands at 3 k-points) to 11 s (4×4×4 k-mesh, bands at 49 k-points) on 4 vCPUs (AMD EPYC), summing to 26 s.", "Our DFT code, HSE06 single point with band energies (7 atoms, 5×5×5 k-mesh, bands at 2 k-points): 86 s on 16 vCPUs (AMD EPYC).", "Our DFT code, r²SCAN DFPT Γ-point phonons, permittivity and Born charges with their ground state (7 atoms, 128 k-points, further k-points of its own for the field's response): 49 s on 16 vCPUs (AMD EPYC).", "pydefect, finite-size charge corrections, 24 runs: 2 to 5 s each on 4 vCPUs (AMD EPYC), summing to 67 s.", "Its runs, timed or not, include those on the perfect crystal, and any on an element, but not those behind its hull of competing phases."]}}